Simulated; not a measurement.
{"material": "amorphous Al₀.₇Zr₀.₃O₁N₀.₄₃ on GaN", "family": "amorphous insulators on GaN and silicon carbide", "design": {"channel": "GaN", "host": "Al", "guest": "Zr", "share": 0.3, "nitrogen": 0.3}, "what": "one periodic stack of amorphous Al₀.₇Zr₀.₃O₁N₀.₄₃ and GaN(0001), with two interfaces", "formula": "Al37Ga120Zr16H18N145O59", "method": "Quenched from the melt with the learned potential PET-MAD, and partly relaxed in r²SCAN with the channel's inner planes held. The barriers use this stack's line-up, HSE06 edges for the channel, and dielectric-dependent PBE0 edges for the vibrating glass. The channel is two mirrored halves, whose backs are capped with hydrogen and face each other across a gap.", "check_against_measurements": {"summary": "Barriers for holes were compared with 18 photoemission values from three groups, mostly of simple oxides on GaN. A change of insulator within one group's values was 0.63 eV off, against 1.03 eV for predicting no change, but among the metal oxides alone it was hardly better than predicting no change. Barriers for electrons failed the same check (1.6 eV off, no better than no change), and oxynitrides, the interface's own dipole and the other properties are unchecked.", "properties": {"barrier for holes": {"bar": "missed, with an error in a change of 0.63 eV, where 0.5 was allowed and predicting no change gives 1.03", "least_change_taken_as_resolved": "0.65 eV"}}, "failed": {"barrier for electrons": "an error in a change of 1.63 eV, against a bar of 0.50 and 1.60 for predicting no change"}}, "known_limit": "Against 12 measured cases on GaN and SiC, ten of this method's conduction edges were within about 0.8 eV, as often high as low. MgO's was about 3 eV too low, and that of an oxide of Al and Ti 1.5 eV too high. So a change in the barrier for electrons between insulators was no better than predicting none.", "caveats": ["By our own rule, a cell is partly crystallised if its cations' strongest Bragg peak is over half a perfect crystal's. Glassy ones have 0.15 to 0.4 of it, and some lie between.", "The hybrid's gaps of these glasses can miss those of real films by about 2 eV either way. Silica's is 9.9 eV against a measured 8.9 (Afanas'ev and Stesmans, 2000), and MgO's barriers on GaN are 2.3 eV for holes and 0.1 for electrons, against a measured 1.2 and 2.8 (Supardan and colleagues, 2019)."], "against_photoemission": "This very pair wasn't compared. In the check's Al₂O₃ on GaN, the insulator's conduction edge over the channel's valence edge is 0.13 eV above the median of 3 series of measurements (whose values span 0.8 eV), and the barrier for holes is within 0.1 eV of the median of 2 series of measurements (whose values span 0.8 eV). Nitrogen moves the valence edge, and this design may miss by another amount.", "quench_ps": 13.8, "partly_crystallised": false, "strongest_bragg_peak_of_the_cations": 0.192, "barriers_ev": {"electrons": 1.606, "holes": 0.236}, "r2scan_gap_at_one_k_point_ev": 1.724, "largest_force_left_ev_angstrom": 0.067, "structure_from_learned_potential": {"lattice_angstrom": [[9.567, 5.524, 0.0], [-9.567, 5.524, 0.0], [0.0, 0.0, 48.132]], "sites_fractional": [["Ga", 0.0013, 0.5063, 0.5821], ["Ga", 0.1696, 0.8344, 0.5814], ["Ga", 0.0064, 0.0031, 0.5798], ["Ga", 0.1764, 0.3382, 0.5823], ["Ga", 0.3308, 0.667, 0.5836], ["Ga", 0.3383, 0.1675, 0.5835], ["Ga", 0.506, 0.506, 0.5849], ["Ga", 0.6748, 0.8349, 0.583], ["Ga", 0.5072, 0.003, 0.584], ["Ga", 0.6665, 0.3342, 0.5834], ["Ga", 0.836, 0.6657, 0.5829], ["Ga", 0.8433, 0.1767, 0.5835], ["N", 0.1683, 0.6688, 0.5683], ["N", 0.3396, 0.0016, 0.5698], ["N", 0.1747, 0.1717, 0.5691], ["N", 0.3411, 0.5056, 0.5699], ["N", 0.5057, 0.834, 0.5711], ["N", 0.5003, 0.3376, 0.5705], ["N", 0.6708, 0.6683, 0.5699], ["N", 0.8369, 0.006, 0.5702], ["N", 0.6732, 0.1691, 0.5704], ["N", 0.8327, 0.5001, 0.5687], ["N", 0.0005, 0.832, 0.5689], ["N", 0.0079, 0.3394, 0.5697], ["Ga", 0.1669, 0.6666, 0.5284], ["Ga", 0.3345, 0.0004, 0.5291], ["Ga", 0.1687, 0.1682, 0.5286], ["Ga", 0.3351, 0.5012, 0.5293], ["Ga", 0.5006, 0.8334, 0.5297], ["Ga", 0.5, 0.3343, 0.5295], ["Ga", 0.6668, 0.6663, 0.5292], ["Ga", 0.833, 0.0009, 0.529], ["Ga", 0.6675, 0.167, 0.5294], ["Ga", 0.8331, 0.4999, 0.5287], ["Ga", 0.9995, 0.832, 0.5285], ["Ga", 0.0009, 0.3341, 0.529], ["N", 0.0, 0.5, 0.5157], ["N", 0.1667, 0.8333, 0.5157], ["N", 0.0, 0.0, 0.5157], ["N", 0.1667, 0.3333, 0.5157], ["N", 0.3333, 0.6667, 0.5157], ["N", 0.3333, 0.1667, 0.5157], ["N", 0.5, 0.5, 0.5157], ["N", 0.6667, 0.8333, 0.5157], ["N", 0.5, 0.0, 0.5157], ["N", 0.6667, 0.3333, 0.5157], ["N", 0.8333, 0.6667, 0.5157], ["N", 0.8333, 0.1667, 0.5157], ["Ga", 0.0, 0.5, 0.475], ["Ga", 0.1667, 0.8333, 0.475], ["Ga", 0.0, 0.0, 0.475], ["Ga", 0.1667, 0.3333, 0.475], ["Ga", 0.3333, 0.6667, 0.475], ["Ga", 0.3333, 0.1667, 0.475], ["Ga", 0.5, 0.5, 0.475], ["Ga", 0.6667, 0.8333, 0.475], ["Ga", 0.5, 0.0, 0.475], ["Ga", 0.6667, 0.3333, 0.475], ["Ga", 0.8333, 0.6667, 0.475], ["Ga", 0.8333, 0.1667, 0.475], ["N", 0.1667, 0.6667, 0.4617], ["N", 0.3333, 1.0, 0.4617], ["N", 0.1667, 0.1667, 0.4617], ["N", 0.3333, 0.5, 0.4617], ["N", 0.5, 0.8333, 0.4617], ["N", 0.5, 0.3333, 0.4617], ["N", 0.6667, 0.6667, 0.4617], ["N", 0.8333, 1.0, 0.4617], ["N", 0.6667, 0.1667, 0.4617], ["N", 0.8333, 0.5, 0.4617], ["N", 0.0, 0.8333, 0.4617], ["N", 1.0, 0.3333, 0.4617], ["Ga", 0.1667, 0.6667, 0.4211], ["Ga", 0.3333, 1.0, 0.4211], ["Ga", 0.1667, 0.1667, 0.4211], ["Ga", 0.3333, 0.5, 0.4211], ["Ga", 0.5, 0.8333, 0.4211], ["Ga", 0.5, 0.3333, 0.4211], ["Ga", 0.6667, 0.6667, 0.4211], ["Ga", 0.8333, 1.0, 0.4211], ["Ga", 0.6667, 0.1667, 0.4211], ["Ga", 0.8333, 0.5, 0.4211], ["Ga", 0.0, 0.8333, 0.4211], ["Ga", 1.0, 0.3333, 0.4211], ["N", 0.0, 0.5, 0.4078], ["N", 0.1667, 0.8333, 0.4078], ["N", 0.0, 0.0, 0.4078], ["N", 0.1667, 0.3333, 0.4078], ["N", 0.3333, 0.6667, 0.4078], ["N", 0.3333, 0.1667, 0.4078], ["N", 0.5, 0.5, 0.4078], ["N", 0.6667, 0.8333, 0.4078], ["N", 0.5, 0.0, 0.4078], ["N", 0.6667, 0.3333, 0.4078], ["N", 0.8333, 0.6667, 0.4078], ["N", 0.8333, 0.1667, 0.4078], ["Ga", 0.0, 0.5, 0.3671], ["Ga", 0.1667, 0.8333, 0.3671], ["Ga", 0.0, 0.0, 0.3671], ["Ga", 0.1667, 0.3333, 0.3671], ["Ga", 0.3333, 0.6667, 0.3671], ["Ga", 0.3333, 0.1667, 0.3671], ["Ga", 0.5, 0.5, 0.3671], ["Ga", 0.6667, 0.8333, 0.3671], ["Ga", 0.5, 0.0, 0.3671], ["Ga", 0.6667, 0.3333, 0.3671], ["Ga", 0.8333, 0.6667, 0.3671], ["Ga", 0.8333, 0.1667, 0.3671], ["N", 0.1667, 0.6667, 0.3538], ["N", 0.3333, 1.0, 0.3538], ["N", 0.1667, 0.1667, 0.3538], ["N", 0.3333, 0.5, 0.3538], ["N", 0.5, 0.8333, 0.3538], ["N", 0.5, 0.3333, 0.3538], ["N", 0.6667, 0.6667, 0.3538], ["N", 0.8333, 1.0, 0.3538], ["N", 0.6667, 0.1667, 0.3538], ["N", 0.8333, 0.5, 0.3538], ["N", 0.0, 0.8333, 0.3538], ["N", 1.0, 0.3333, 0.3538], ["H", 0.3333, 1.0, 0.3326], ["H", 0.1667, 0.1667, 0.3326], ["H", 0.3333, 0.5, 0.3326], ["H", 0.5, 0.8333, 0.3326], ["H", 0.6667, 0.6667, 0.3326], ["H", 0.6667, 0.1667, 0.3326], ["H", 0.8333, 0.5, 0.3326], ["H", 0.0, 0.8333, 0.3326], ["H", 1.0, 0.3333, 0.3326], ["Ga", 0.0062, 0.503, 0.9978], ["Ga", 0.1689, 0.8402, 0.9972], ["Ga", 0.9997, 0.0031, 0.0026], ["Ga", 0.1746, 0.3382, 0.0002], ["Ga", 0.3393, 0.6747, 0.9985], ["Ga", 0.3377, 0.1707, 0.0045], ["Ga", 0.5084, 0.4988, 0.9953], ["Ga", 0.6697, 0.8354, 0.0007], ["Ga", 0.5107, 0.0036, 0.9996], ["Ga", 0.6691, 0.334, 0.0008], ["Ga", 0.835, 0.6654, 0.0049], ["Ga", 0.8445, 0.1713, 0.0008], ["N", 0.1726, 0.6752, 0.0123], ["N", 0.3394, 0.0002, 0.0126], ["N", 0.168, 0.1682, 0.0148], ["N", 0.3436, 0.507, 0.0108], ["N", 0.504, 0.8358, 0.0137], ["N", 0.5062, 0.3381, 0.0145], ["N", 0.6693, 0.6675, 0.0131], ["N", 0.8328, 0.0013, 0.0144], ["N", 0.6755, 0.1706, 0.0135], ["N", 0.8362, 0.4997, 0.0131], ["N", 0.0019, 0.8345, 0.0132], ["N", 0.008, 0.3386, 0.0135], ["Ga", 0.1678, 0.668, 0.0529], ["Ga", 0.3341, 0.9985, 0.0536], ["Ga", 0.1667, 0.1676, 0.0549], ["Ga", 0.3356, 0.5018, 0.0526], ["Ga", 0.4997, 0.8333, 0.0539], ["Ga", 0.5018, 0.3355, 0.0544], ["Ga", 0.6653, 0.666, 0.054], ["Ga", 0.8324, 0.0002, 0.0546], ["Ga", 0.6676, 0.1667, 0.0539], ["Ga", 0.8341, 0.4986, 0.0543], ["Ga", 0.0018, 0.834, 0.0545], ["Ga", 0.0013, 0.3345, 0.0538], ["N", 0.0, 0.5, 0.0673], ["N", 0.1667, 0.8333, 0.0673], ["N", 0.0, 0.0, 0.0673], ["N", 0.1667, 0.3333, 0.0673], ["N", 0.3333, 0.6667, 0.0673], ["N", 0.3333, 0.1667, 0.0673], ["N", 0.5, 0.5, 0.0673], ["N", 0.6667, 0.8333, 0.0673], ["N", 0.5, 0.0, 0.0673], ["N", 0.6667, 0.3333, 0.0673], ["N", 0.8333, 0.6667, 0.0673], ["N", 0.8333, 0.1667, 0.0673], ["Ga", 0.0, 0.5, 0.1079], ["Ga", 0.1667, 0.8333, 0.1079], ["Ga", 0.0, 0.0, 0.1079], ["Ga", 0.1667, 0.3333, 0.1079], ["Ga", 0.3333, 0.6667, 0.1079], ["Ga", 0.3333, 0.1667, 0.1079], ["Ga", 0.5, 0.5, 0.1079], ["Ga", 0.6667, 0.8333, 0.1079], ["Ga", 0.5, 0.0, 0.1079], ["Ga", 0.6667, 0.3333, 0.1079], ["Ga", 0.8333, 0.6667, 0.1079], ["Ga", 0.8333, 0.1667, 0.1079], ["N", 0.1667, 0.6667, 0.1212], ["N", 0.3333, 1.0, 0.1212], ["N", 0.1667, 0.1667, 0.1212], ["N", 0.3333, 0.5, 0.1212], ["N", 0.5, 0.8333, 0.1212], ["N", 0.5, 0.3333, 0.1212], ["N", 0.6667, 0.6667, 0.1212], ["N", 0.8333, 1.0, 0.1212], ["N", 0.6667, 0.1667, 0.1212], ["N", 0.8333, 0.5, 0.1212], ["N", 0.0, 0.8333, 0.1212], ["N", 1.0, 0.3333, 0.1212], ["Ga", 0.1667, 0.6667, 0.1619], ["Ga", 0.3333, 1.0, 0.1619], ["Ga", 0.1667, 0.1667, 0.1619], ["Ga", 0.3333, 0.5, 0.1619], ["Ga", 0.5, 0.8333, 0.1619], ["Ga", 0.5, 0.3333, 0.1619], ["Ga", 0.6667, 0.6667, 0.1619], ["Ga", 0.8333, 1.0, 0.1619], ["Ga", 0.6667, 0.1667, 0.1619], ["Ga", 0.8333, 0.5, 0.1619], ["Ga", 0.0, 0.8333, 0.1619], ["Ga", 1.0, 0.3333, 0.1619], ["N", 0.0, 0.5, 0.1752], ["N", 0.1667, 0.8333, 0.1752], ["N", 0.0, 0.0, 0.1752], ["N", 0.1667, 0.3333, 0.1752], ["N", 0.3333, 0.6667, 0.1752], ["N", 0.3333, 0.1667, 0.1752], ["N", 0.5, 0.5, 0.1752], ["N", 0.6667, 0.8333, 0.1752], ["N", 0.5, 0.0, 0.1752], ["N", 0.6667, 0.3333, 0.1752], ["N", 0.8333, 0.6667, 0.1752], ["N", 0.8333, 0.1667, 0.1752], ["Ga", 0.0, 0.5, 0.2158], ["Ga", 0.1667, 0.8333, 0.2158], ["Ga", 0.0, 0.0, 0.2158], ["Ga", 0.1667, 0.3333, 0.2158], ["Ga", 0.3333, 0.6667, 0.2158], ["Ga", 0.3333, 0.1667, 0.2158], ["Ga", 0.5, 0.5, 0.2158], ["Ga", 0.6667, 0.8333, 0.2158], ["Ga", 0.5, 0.0, 0.2158], ["Ga", 0.6667, 0.3333, 0.2158], ["Ga", 0.8333, 0.6667, 0.2158], ["Ga", 0.8333, 0.1667, 0.2158], ["N", 0.1667, 0.6667, 0.2291], ["N", 0.3333, 1.0, 0.2291], ["N", 0.1667, 0.1667, 0.2291], ["N", 0.3333, 0.5, 0.2291], ["N", 0.5, 0.8333, 0.2291], ["N", 0.5, 0.3333, 0.2291], ["N", 0.6667, 0.6667, 0.2291], ["N", 0.8333, 1.0, 0.2291], ["N", 0.6667, 0.1667, 0.2291], ["N", 0.8333, 0.5, 0.2291], ["N", 0.0, 0.8333, 0.2291], ["N", 1.0, 0.3333, 0.2291], ["H", 0.3333, 1.0, 0.2503], ["H", 0.1667, 0.1667, 0.2503], ["H", 0.3333, 0.5, 0.2503], ["H", 0.5, 0.8333, 0.2503], ["H", 0.6667, 0.6667, 0.2503], ["H", 0.6667, 0.1667, 0.2503], ["H", 0.8333, 0.5, 0.2503], ["H", 0.0, 0.8333, 0.2503], ["H", 1.0, 0.3333, 0.2503], ["O", 0.4609, 0.1454, 0.8216], ["O", 0.5309, 0.3489, 0.6779], ["N", 0.2626, 0.5742, 0.7261], ["N", 0.0017, 0.9984, 0.6681], ["Al", 0.4502, 0.7612, 0.8319], ["N", 0.1338, 0.4818, 0.6651], ["Al", 0.0721, 0.1569, 0.7953], ["N", 0.0162, 0.5251, 0.9604], ["O", 0.3313, 0.8276, 0.833], ["O", 0.4844, 0.9278, 0.709], ["Al", 0.866, 0.6409, 0.7982], ["Zr", 0.7524, 0.8422, 0.7903], ["N", 0.1237, 0.0528, 0.9207], ["N", 0.9959, 0.6432, 0.8235], ["Al", 0.6093, 0.9478, 0.8774], ["Zr", 0.3477, 0.53, 0.6483], ["Al", 0.7851, 0.064, 0.8305], ["O", 0.1286, 0.0803, 0.7693], ["Al", 0.654, 0.6685, 0.9427], ["N", 0.987, 0.5032, 0.6215], ["O", 0.6473, 0.2899, 0.9622], ["O", 0.8576, 0.178, 0.9609], ["Al", 0.4449, 0.8352, 0.6384], ["O", 0.9165, 0.797, 0.7767], ["N", 0.5565, 0.4903, 0.9577], ["Al", 0.945, 0.8222, 0.6839], ["N", 0.2028, 0.6857, 0.7797], ["Al", 0.8574, 0.2387, 0.8875], ["O", 0.4914, 0.4306, 0.8151], ["O", 0.7183, 0.1679, 0.7319], ["O", 0.9904, 0.375, 0.7373], ["O", 0.642, 0.8032, 0.963], ["Al", 0.5323, 0.0978, 0.9034], ["O", 0.3374, 0.1427, 0.6221], ["N", 0.3593, 0.4517, 0.689], ["O", 0.2294, 0.9329, 0.7959], ["O", 0.5244, 0.049, 0.8679], ["Zr", 0.4471, 0.5689, 0.7299], ["O", 0.1527, 0.6226, 0.9035], ["N", 0.1552, 0.8705, 0.9569], ["N", 0.0952, 0.8025, 0.6755], ["Al", 0.1182, 0.4669, 0.8896], ["Al", 0.5704, 0.8567, 0.6891], ["O", 0.5303, 0.5316, 0.8651], ["O", 0.7314, 0.3951, 0.7202], ["Al", 0.3485, 0.2742, 0.6902], ["O", 0.0183, 0.2964, 0.9066], ["O", 0.19, 0.3688, 0.6211], ["N", 0.7872, 0.0791, 0.8678], ["O", 0.0427, 0.2924, 0.7841], ["Al", 0.284, 0.8638, 0.7663], ["Zr", 0.1605, 0.6811, 0.942], ["Al", 0.5997, 0.0004, 0.7916], ["O", 0.6522, 0.1694, 0.6737], ["O", 0.5058, 0.7729, 0.8669], ["O", 0.5652, 0.0095, 0.9619], ["N", 0.3123, 0.6748, 0.6223], ["Al", 0.5888, 0.9939, 0.7393], ["Zr", 0.804, 0.2881, 0.6977], ["O", 0.5196, 0.546, 0.6248], ["O", 0.2838, 0.2544, 0.8737], ["O", 0.9126, 0.0394, 0.8119], ["O", 0.745, 0.6766, 0.8183], ["Zr", 0.3389, 0.1551, 0.7886], ["Al", 0.1723, 0.7569, 0.812], ["Al", 0.6908, 0.674, 0.6401], ["Al", 0.2558, 0.1073, 0.8916], ["Al", 0.3758, 0.9987, 0.8464], ["O", 0.2494, 0.9905, 0.8673], ["N", 0.7355, 0.1801, 0.8065], ["O", 0.9747, 0.0028, 0.9649], ["Al", 0.8168, 0.4781, 0.6348], ["O", 0.1727, 0.317, 0.9622], ["N", 0.7568, 0.6854, 0.6774], ["N", 0.7172, 0.4144, 0.8442], ["O", 0.9484, 0.2063, 0.6942], ["O", 0.3369, 0.8412, 0.6645], ["Al", 0.9981, 0.8867, 0.9421], ["N", 0.635, 0.5539, 0.727], ["O", 0.8349, 0.7413, 0.9378], ["O", 0.8983, 0.2013, 0.6238], ["N", 0.4695, 0.9805, 0.7669], ["O", 0.8103, 0.6327, 0.6223], ["N", 0.6582, 0.3303, 0.6219], ["Al", 0.0032, 0.0779, 0.7016], ["Al", 0.5242, 0.8375, 0.9431], ["Al", 0.6549, 0.4274, 0.7503], ["O", 0.3553, 0.7264, 0.9596], ["O", 0.2828, 0.5005, 0.8765], ["O", 0.1918, 0.8977, 0.7387], ["Al", 0.6395, 0.5246, 0.8382], ["O", 0.0212, 0.0113, 0.6174], ["Zr", 0.2844, 0.9209, 0.6975], ["O", 0.3513, 0.1886, 0.9668], ["Zr", 0.1478, 0.3966, 0.7022], ["N", 0.4192, 0.1565, 0.9178], ["O", 0.7689, 0.485, 0.7788], ["Al", 0.0412, 0.9126, 0.7514], ["O", 0.3373, 0.4622, 0.7663], ["O", 0.5397, 0.6903, 0.9182], ["O", 0.4994, 0.7384, 0.6611], ["O", 0.5965, 0.7745, 0.7179], ["O", 0.1519, 0.8295, 0.6199], ["O", 0.5196, 0.0008, 0.6229], ["N", 0.7347, 0.9969, 0.7649], ["Zr", 0.0373, 0.1799, 0.9394], ["Zr", 0.1413, 0.6755, 0.6478], ["Al", 0.2673, 0.0527, 0.9428], ["N", 0.9265, 0.8932, 0.7203], ["Al", 0.9045, 0.4999, 0.8461], ["O", 0.2319, 0.2325, 0.8139], ["Al", 0.6916, 0.4904, 0.693], ["O", 0.4876, 0.2852, 0.7636], ["O", 0.5811, 0.6816, 0.7734], ["O", 0.961, 0.4067, 0.8676], ["Al", 0.0385, 0.375, 0.6334], ["Zr", 0.1609, 0.992, 0.6437], ["O", 0.7182, 0.211, 0.9123], ["N", 0.6221, 0.8927, 0.8181], ["Zr", 0.1676, 0.5049, 0.7631], ["O", 0.3765, 0.5872, 0.8201], ["Al", 0.4583, 0.5421, 0.7933], ["Al", 0.7071, 0.1781, 0.9494], ["Zr", 0.3318, 0.3888, 0.8459], ["Al", 0.4659, 0.6217, 0.886], ["Zr", 0.8609, 0.0166, 0.6433], ["Al", 0.6458, 0.2642, 0.8223], ["N", 0.3142, 0.095, 0.6781], ["O", 0.8226, 0.4654, 0.6717], ["O", 0.7197, 0.8332, 0.6222], ["O", 0.7301, 0.9684, 0.6743], ["O", 0.1791, 0.2129, 0.7093], ["Al", 0.7366, 0.7386, 0.715], ["Zr", 0.5221, 0.1944, 0.6487], ["Al", 0.5055, 0.309, 0.9476], ["Zr", 0.8484, 0.218, 0.7664], ["O", 0.5424, 0.939, 0.912]]}, "structure_after_r2scan": {"lattice_angstrom": [[9.567, 5.524, 0.0], [-9.567, 5.524, 0.0], [0.0, 0.0, 48.132]], "sites_fractional": [["Ga", 0.9956, 0.503, 0.5823], ["Ga", 0.1644, 0.8313, 0.5815], ["Ga", 0.0016, 0.0006, 0.5802], ["Ga", 0.1713, 0.3351, 0.5821], ["Ga", 0.3252, 0.6636, 0.5836], ["Ga", 0.333, 0.1638, 0.5838], ["Ga", 0.5008, 0.5026, 0.5847], ["Ga", 0.6703, 0.8313, 0.5832], ["Ga", 0.5026, 0.9994, 0.5839], ["Ga", 0.661, 0.3301, 0.5836], ["Ga", 0.8313, 0.662, 0.5832], ["Ga", 0.8386, 0.173, 0.5836], ["N", 0.163, 0.6659, 0.5683], ["N", 0.3352, 0.9985, 0.5698], ["N", 0.1703, 0.1688, 0.5692], ["N", 0.3366, 0.5027, 0.5698], ["N", 0.5014, 0.8308, 0.571], ["N", 0.4953, 0.334, 0.5704], ["N", 0.6668, 0.6652, 0.5699], ["N", 0.8323, 0.0027, 0.5701], ["N", 0.6688, 0.1657, 0.5703], ["N", 0.8275, 0.4969, 0.5687], ["N", 0.9956, 0.8296, 0.569], ["N", 0.0031, 0.3364, 0.5697], ["Ga", 0.1663, 0.6664, 0.5286], ["Ga", 0.334, 0.0001, 0.5292], ["Ga", 0.1683, 0.1679, 0.5288], ["Ga", 0.3346, 0.5009, 0.5294], ["Ga", 0.5001, 0.833, 0.5298], ["Ga", 0.4993, 0.3339, 0.5297], ["Ga", 0.6666, 0.666, 0.5293], ["Ga", 0.8325, 0.0007, 0.5291], ["Ga", 0.6671, 0.1667, 0.5295], ["Ga", 0.8325, 0.4997, 0.5289], ["Ga", 0.999, 0.8318, 0.5287], ["Ga", 0.0004, 0.3339, 0.5291], ["N", 0.0, 0.5, 0.5157], ["N", 0.1667, 0.8333, 0.5157], ["N", 0.0, 0.0, 0.5157], ["N", 0.1667, 0.3333, 0.5157], ["N", 0.3333, 0.6667, 0.5157], ["N", 0.3333, 0.1667, 0.5157], ["N", 0.5, 0.5, 0.5157], ["N", 0.6667, 0.8333, 0.5157], ["N", 0.5, 0.0, 0.5157], ["N", 0.6667, 0.3333, 0.5157], ["N", 0.8333, 0.6667, 0.5157], ["N", 0.8333, 0.1667, 0.5157], ["Ga", 0.0, 0.5, 0.475], ["Ga", 0.1667, 0.8333, 0.475], ["Ga", 0.0, 0.0, 0.475], ["Ga", 0.1667, 0.3333, 0.475], ["Ga", 0.3333, 0.6667, 0.475], ["Ga", 0.3333, 0.1667, 0.475], ["Ga", 0.5, 0.5, 0.475], ["Ga", 0.6667, 0.8333, 0.475], ["Ga", 0.5, 0.0, 0.475], ["Ga", 0.6667, 0.3333, 0.475], ["Ga", 0.8333, 0.6667, 0.475], ["Ga", 0.8333, 0.1667, 0.475], ["N", 0.1667, 0.6667, 0.4617], ["N", 0.3333, 1.0, 0.4617], ["N", 0.1667, 0.1667, 0.4617], ["N", 0.3333, 0.5, 0.4617], ["N", 0.5, 0.8333, 0.4617], ["N", 0.5, 0.3333, 0.4617], ["N", 0.6667, 0.6667, 0.4617], ["N", 0.8333, 1.0, 0.4617], ["N", 0.6667, 0.1667, 0.4617], ["N", 0.8333, 0.5, 0.4617], ["N", 0.0, 0.8333, 0.4617], ["N", 1.0, 0.3333, 0.4617], ["Ga", 0.1667, 0.6667, 0.4211], ["Ga", 0.3333, 1.0, 0.4211], ["Ga", 0.1667, 0.1667, 0.4211], ["Ga", 0.3333, 0.5, 0.4211], ["Ga", 0.5, 0.8333, 0.4211], ["Ga", 0.5, 0.3333, 0.4211], ["Ga", 0.6667, 0.6667, 0.4211], ["Ga", 0.8333, 1.0, 0.4211], ["Ga", 0.6667, 0.1667, 0.4211], ["Ga", 0.8333, 0.5, 0.4211], ["Ga", 0.0, 0.8333, 0.4211], ["Ga", 1.0, 0.3333, 0.4211], ["N", 0.0, 0.5, 0.4078], ["N", 0.1667, 0.8333, 0.4078], ["N", 0.0, 0.0, 0.4078], ["N", 0.1667, 0.3333, 0.4078], ["N", 0.3333, 0.6667, 0.4078], ["N", 0.3333, 0.1667, 0.4078], ["N", 0.5, 0.5, 0.4078], ["N", 0.6667, 0.8333, 0.4078], ["N", 0.5, 0.0, 0.4078], ["N", 0.6667, 0.3333, 0.4078], ["N", 0.8333, 0.6667, 0.4078], ["N", 0.8333, 0.1667, 0.4078], ["Ga", 0.0, 0.5, 0.3671], ["Ga", 0.1667, 0.8333, 0.3671], ["Ga", 0.0, 0.0, 0.3671], ["Ga", 0.1667, 0.3333, 0.3671], ["Ga", 0.3333, 0.6667, 0.3671], ["Ga", 0.3333, 0.1667, 0.3671], ["Ga", 0.5, 0.5, 0.3671], ["Ga", 0.6667, 0.8333, 0.3671], ["Ga", 0.5, 0.0, 0.3671], ["Ga", 0.6667, 0.3333, 0.3671], ["Ga", 0.8333, 0.6667, 0.3671], ["Ga", 0.8333, 0.1667, 0.3671], ["N", 0.1667, 0.6667, 0.3538], ["N", 0.3333, 1.0, 0.3538], ["N", 0.1667, 0.1667, 0.3538], ["N", 0.3333, 0.5, 0.3538], ["N", 0.5, 0.8333, 0.3538], ["N", 0.5, 0.3333, 0.3538], ["N", 0.6667, 0.6667, 0.3538], ["N", 0.8333, 1.0, 0.3538], ["N", 0.6667, 0.1667, 0.3538], ["N", 0.8333, 0.5, 0.3538], ["N", 0.0, 0.8333, 0.3538], ["N", 1.0, 0.3333, 0.3538], ["H", 0.3333, 1.0, 0.3326], ["H", 0.1667, 0.1667, 0.3326], ["H", 0.3333, 0.5, 0.3326], ["H", 0.5, 0.8333, 0.3326], ["H", 0.6667, 0.6667, 0.3326], ["H", 0.6667, 0.1667, 0.3326], ["H", 0.8333, 0.5, 0.3326], ["H", 0.0, 0.8333, 0.3326], ["H", 1.0, 0.3333, 0.3326], ["Ga", 0.0019, 0.5011, 0.9977], ["Ga", 0.1649, 0.838, 0.9972], ["Ga", 0.9953, 0.0007, 0.0027], ["Ga", 0.17, 0.3351, 0.9998], ["Ga", 0.3347, 0.6722, 0.9985], ["Ga", 0.3337, 0.1679, 0.0043], ["Ga", 0.504, 0.4954, 0.9952], ["Ga", 0.6655, 0.8327, 0.0003], ["Ga", 0.5063, 0.0006, 0.9997], ["Ga", 0.6647, 0.3314, 0.0003], ["Ga", 0.8317, 0.6637, 0.0042], ["Ga", 0.8397, 0.169, 0.0005], ["N", 0.1689, 0.6728, 0.0124], ["N", 0.3361, 0.9981, 0.0127], ["N", 0.1643, 0.1661, 0.0146], ["N", 0.339, 0.5042, 0.0107], ["N", 0.5004, 0.8333, 0.0137], ["N", 0.5025, 0.3354, 0.0144], ["N", 0.6657, 0.6652, 0.0128], ["N", 0.8283, 0.9992, 0.0143], ["N", 0.6715, 0.1684, 0.0134], ["N", 0.8319, 0.4975, 0.013], ["N", 0.9984, 0.8328, 0.0134], ["N", 0.004, 0.3359, 0.0133], ["Ga", 0.1674, 0.6678, 0.0529], ["Ga", 0.3338, 0.9983, 0.0536], ["Ga", 0.1662, 0.1675, 0.0547], ["Ga", 0.3349, 0.5012, 0.0525], ["Ga", 0.4994, 0.8331, 0.0538], ["Ga", 0.5015, 0.3352, 0.0542], ["Ga", 0.665, 0.6659, 0.0538], ["Ga", 0.8317, 1.0, 0.0544], ["Ga", 0.6673, 0.1666, 0.0538], ["Ga", 0.8335, 0.4985, 0.054], ["Ga", 0.0011, 0.8336, 0.0544], ["Ga", 0.0008, 0.3341, 0.0536], ["N", 0.0, 0.5, 0.0673], ["N", 0.1667, 0.8333, 0.0673], ["N", 0.0, 0.0, 0.0673], ["N", 0.1667, 0.3333, 0.0673], ["N", 0.3333, 0.6667, 0.0673], ["N", 0.3333, 0.1667, 0.0673], ["N", 0.5, 0.5, 0.0673], ["N", 0.6667, 0.8333, 0.0673], ["N", 0.5, 0.0, 0.0673], ["N", 0.6667, 0.3333, 0.0673], ["N", 0.8333, 0.6667, 0.0673], ["N", 0.8333, 0.1667, 0.0673], ["Ga", 0.0, 0.5, 0.1079], ["Ga", 0.1667, 0.8333, 0.1079], ["Ga", 0.0, 0.0, 0.1079], ["Ga", 0.1667, 0.3333, 0.1079], ["Ga", 0.3333, 0.6667, 0.1079], ["Ga", 0.3333, 0.1667, 0.1079], ["Ga", 0.5, 0.5, 0.1079], ["Ga", 0.6667, 0.8333, 0.1079], ["Ga", 0.5, 0.0, 0.1079], ["Ga", 0.6667, 0.3333, 0.1079], ["Ga", 0.8333, 0.6667, 0.1079], ["Ga", 0.8333, 0.1667, 0.1079], ["N", 0.1667, 0.6667, 0.1212], ["N", 0.3333, 1.0, 0.1212], ["N", 0.1667, 0.1667, 0.1212], ["N", 0.3333, 0.5, 0.1212], ["N", 0.5, 0.8333, 0.1212], ["N", 0.5, 0.3333, 0.1212], ["N", 0.6667, 0.6667, 0.1212], ["N", 0.8333, 1.0, 0.1212], ["N", 0.6667, 0.1667, 0.1212], ["N", 0.8333, 0.5, 0.1212], ["N", 0.0, 0.8333, 0.1212], ["N", 1.0, 0.3333, 0.1212], ["Ga", 0.1667, 0.6667, 0.1619], ["Ga", 0.3333, 1.0, 0.1619], ["Ga", 0.1667, 0.1667, 0.1619], ["Ga", 0.3333, 0.5, 0.1619], ["Ga", 0.5, 0.8333, 0.1619], ["Ga", 0.5, 0.3333, 0.1619], ["Ga", 0.6667, 0.6667, 0.1619], ["Ga", 0.8333, 1.0, 0.1619], ["Ga", 0.6667, 0.1667, 0.1619], ["Ga", 0.8333, 0.5, 0.1619], ["Ga", 0.0, 0.8333, 0.1619], ["Ga", 1.0, 0.3333, 0.1619], ["N", 0.0, 0.5, 0.1752], ["N", 0.1667, 0.8333, 0.1752], ["N", 0.0, 0.0, 0.1752], ["N", 0.1667, 0.3333, 0.1752], ["N", 0.3333, 0.6667, 0.1752], ["N", 0.3333, 0.1667, 0.1752], ["N", 0.5, 0.5, 0.1752], ["N", 0.6667, 0.8333, 0.1752], ["N", 0.5, 0.0, 0.1752], ["N", 0.6667, 0.3333, 0.1752], ["N", 0.8333, 0.6667, 0.1752], ["N", 0.8333, 0.1667, 0.1752], ["Ga", 0.0, 0.5, 0.2158], ["Ga", 0.1667, 0.8333, 0.2158], ["Ga", 0.0, 0.0, 0.2158], ["Ga", 0.1667, 0.3333, 0.2158], ["Ga", 0.3333, 0.6667, 0.2158], ["Ga", 0.3333, 0.1667, 0.2158], ["Ga", 0.5, 0.5, 0.2158], ["Ga", 0.6667, 0.8333, 0.2158], ["Ga", 0.5, 0.0, 0.2158], ["Ga", 0.6667, 0.3333, 0.2158], ["Ga", 0.8333, 0.6667, 0.2158], ["Ga", 0.8333, 0.1667, 0.2158], ["N", 0.1667, 0.6667, 0.2291], ["N", 0.3333, 1.0, 0.2291], ["N", 0.1667, 0.1667, 0.2291], ["N", 0.3333, 0.5, 0.2291], ["N", 0.5, 0.8333, 0.2291], ["N", 0.5, 0.3333, 0.2291], ["N", 0.6667, 0.6667, 0.2291], ["N", 0.8333, 1.0, 0.2291], ["N", 0.6667, 0.1667, 0.2291], ["N", 0.8333, 0.5, 0.2291], ["N", 0.0, 0.8333, 0.2291], ["N", 1.0, 0.3333, 0.2291], ["H", 0.3333, 1.0, 0.2503], ["H", 0.1667, 0.1667, 0.2503], ["H", 0.3333, 0.5, 0.2503], ["H", 0.5, 0.8333, 0.2503], ["H", 0.6667, 0.6667, 0.2503], ["H", 0.6667, 0.1667, 0.2503], ["H", 0.8333, 0.5, 0.2503], ["H", 0.0, 0.8333, 0.2503], ["H", 1.0, 0.3333, 0.2503], ["O", 0.4353, 0.1277, 0.8216], ["O", 0.5136, 0.3364, 0.6775], ["N", 0.2422, 0.5583, 0.726], ["N", 0.9857, 0.9845, 0.6683], ["Al", 0.426, 0.7456, 0.8322], ["N", 0.1224, 0.4744, 0.6647], ["Al", 0.0491, 0.1399, 0.7953], ["N", 0.0065, 0.5188, 0.9602], ["O", 0.3066, 0.8113, 0.8331], ["O", 0.4636, 0.9128, 0.7089], ["Al", 0.8412, 0.6265, 0.7981], ["Zr", 0.7266, 0.8269, 0.79], ["N", 0.1101, 0.0434, 0.9211], ["N", 0.9701, 0.6281, 0.8235], ["Al", 0.5884, 0.9327, 0.8772], ["Zr", 0.3363, 0.5223, 0.6482], ["Al", 0.7617, 0.0477, 0.8304], ["O", 0.1043, 0.0632, 0.7692], ["Al", 0.6413, 0.6602, 0.9425], ["N", 0.975, 0.4953, 0.6215], ["O", 0.637, 0.2825, 0.962], ["O", 0.8464, 0.1707, 0.9608], ["Al", 0.4305, 0.8278, 0.6384], ["O", 0.8909, 0.7814, 0.7764], ["N", 0.5464, 0.4828, 0.9575], ["Al", 0.9283, 0.8088, 0.6841], ["N", 0.1778, 0.6672, 0.7797], ["Al", 0.8381, 0.2236, 0.8869], ["O", 0.4673, 0.4161, 0.8154], ["O", 0.6951, 0.1516, 0.7319], ["O", 0.9615, 0.3598, 0.7371], ["O", 0.6299, 0.7957, 0.9627], ["Al", 0.5152, 0.0865, 0.9031], ["O", 0.3259, 0.135, 0.6221], ["N", 0.3407, 0.4384, 0.6881], ["O", 0.2033, 0.9134, 0.7957], ["O", 0.5034, 0.0339, 0.8677], ["Zr", 0.429, 0.5589, 0.7316], ["O", 0.1349, 0.6105, 0.9034], ["N", 0.1456, 0.8649, 0.9573], ["N", 0.0799, 0.7914, 0.6753], ["Al", 0.097, 0.4537, 0.8895], ["Al", 0.5547, 0.8463, 0.6894], ["O", 0.5077, 0.5168, 0.8653], ["O", 0.7088, 0.3807, 0.7205], ["Al", 0.3316, 0.2618, 0.6899], ["O", 0.9991, 0.2825, 0.9063], ["O", 0.1797, 0.3634, 0.6207], ["N", 0.767, 0.0626, 0.8678], ["O", 0.0193, 0.2734, 0.7832], ["Al", 0.2593, 0.8452, 0.7662], ["Zr", 0.1491, 0.6745, 0.9417], ["Al", 0.5739, 0.9835, 0.7917], ["O", 0.6369, 0.1583, 0.6745], ["O", 0.4819, 0.7579, 0.8672], ["O", 0.5551, 0.002, 0.9619], ["N", 0.2998, 0.6681, 0.622], ["Al", 0.5643, 0.9787, 0.7396], ["Zr", 0.7885, 0.2783, 0.699], ["O", 0.5093, 0.5404, 0.6244], ["O", 0.2626, 0.2419, 0.874], ["O", 0.8881, 0.0231, 0.8115], ["O", 0.7193, 0.661, 0.8182], ["Zr", 0.3143, 0.1358, 0.7882], ["Al", 0.1467, 0.7386, 0.8119], ["Al", 0.6798, 0.6651, 0.64], ["Al", 0.239, 0.0967, 0.8916], ["Al", 0.3523, 0.9817, 0.8466], ["O", 0.2287, 0.976, 0.868], ["N", 0.7108, 0.1631, 0.8066], ["O", 0.9632, 0.996, 0.9652], ["Al", 0.8047, 0.4689, 0.6353], ["O", 0.162, 0.3102, 0.9618], ["N", 0.7394, 0.6723, 0.6774], ["N", 0.6926, 0.3975, 0.8442], ["O", 0.9332, 0.1939, 0.6937], ["O", 0.3217, 0.838, 0.6635], ["Al", 0.9875, 0.8802, 0.9425], ["N", 0.6115, 0.539, 0.7265], ["O", 0.8239, 0.7346, 0.9386], ["O", 0.8881, 0.1946, 0.6236], ["N", 0.4444, 0.9646, 0.767], ["O", 0.7992, 0.6237, 0.6221], ["N", 0.6475, 0.3205, 0.6219], ["Al", 0.9863, 0.0645, 0.7017], ["Al", 0.511, 0.8287, 0.9429], ["Al", 0.6303, 0.4127, 0.7502], ["O", 0.3429, 0.7192, 0.9597], ["O", 0.2617, 0.4864, 0.8769], ["O", 0.1685, 0.8808, 0.7386], ["Al", 0.6162, 0.5092, 0.8383], ["O", 0.0126, 0.0096, 0.6176], ["Zr", 0.2669, 0.91, 0.6978], ["O", 0.3425, 0.1818, 0.9667], ["Zr", 0.1338, 0.3842, 0.701], ["N", 0.4055, 0.1498, 0.9173], ["O", 0.7431, 0.4718, 0.7788], ["Al", 0.018, 0.8958, 0.7514], ["O", 0.3118, 0.4466, 0.767], ["O", 0.5255, 0.6803, 0.918], ["O", 0.4815, 0.7296, 0.6614], ["O", 0.5783, 0.7616, 0.718], ["O", 0.1376, 0.8208, 0.6195], ["O", 0.5091, 0.993, 0.6226], ["N", 0.7076, 0.9793, 0.7648], ["Zr", 0.0258, 0.172, 0.9391], ["Zr", 0.128, 0.6671, 0.6477], ["Al", 0.2564, 0.0461, 0.9426], ["N", 0.9061, 0.8783, 0.7201], ["Al", 0.88, 0.4835, 0.8458], ["O", 0.2083, 0.2152, 0.8139], ["Al", 0.6725, 0.477, 0.6931], ["O", 0.463, 0.2682, 0.7636], ["O", 0.5532, 0.6654, 0.7731], ["O", 0.9396, 0.3924, 0.8675], ["Al", 0.0279, 0.3681, 0.6333], ["Zr", 0.1476, 0.9827, 0.6438], ["O", 0.7014, 0.1981, 0.912], ["N", 0.5981, 0.8765, 0.8181], ["Zr", 0.1406, 0.4876, 0.7624], ["O", 0.3522, 0.5717, 0.8208], ["Al", 0.4325, 0.527, 0.7938], ["Al", 0.695, 0.1693, 0.9491], ["Zr", 0.3081, 0.3738, 0.8458], ["Al", 0.445, 0.6074, 0.8861], ["Zr", 0.8484, 0.0091, 0.6438], ["Al", 0.6202, 0.2455, 0.8228], ["N", 0.2983, 0.0835, 0.678], ["O", 0.807, 0.4541, 0.6721], ["O", 0.7112, 0.8263, 0.6222], ["O", 0.7142, 0.9561, 0.6742], ["O", 0.1626, 0.199, 0.7088], ["Al", 0.7166, 0.7241, 0.7146], ["Zr", 0.511, 0.1851, 0.6489], ["Al", 0.4952, 0.3019, 0.9471], ["Zr", 0.8236, 0.2, 0.7666], ["O", 0.5226, 0.9266, 0.912]]}, "definitions": "The barrier for holes is the channel's valence edge less the insulator's, and that for electrons is the insulator's conduction edge less the channel's. By our own rule, the glass's valence edge passes over one filled level for every 20 anions, which in oxides usually puts it 0.2 to 0.7 eV under the highest, and with nitrogen can put it further. Its conduction edge passes over up to as many empty levels that are spread over fewer than ten atoms.", "run_times": ["r²SCAN and HSE06 on the channel's crystal (4 atoms): 11 s on 16 vCPUs (Intel Xeon).", "melt, quench and vibrations of the glass with PET-MAD, 6 runs (122 atoms): 2,554 to 2,665 s each on 4 vCPUs (AMD EPYC).", "r²SCAN relaxation of the glass in the DFT code, 6 runs (122 atoms): 115 to 336 s each on 16 vCPUs (AMD EPYC, Intel Xeon).", "levels of the glass in the DFT code, once with HSE06 and twice with dielectric-dependent PBE0, 6 runs (122 atoms): 195 to 319 s each on 16 vCPUs (AMD EPYC, Intel Xeon).", "melt and quench of the insulator on the channel with PET-MAD, 10 runs (305 atoms): 1,423 to 2,037 s each on 16 vCPUs (AMD EPYC).", "r²SCAN relaxation of the stack in the DFT code, 10 runs (395 atoms): 333 to 900 s each on 16 vCPUs (AMD EPYC, Intel Xeon)."]}